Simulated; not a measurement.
{"formula": "Mg3Pd2Au3", "space_group": "Pmmm", "property": "optical response and colour of a metal", "method": {"name": "r²SCAN", "program": "dft", "known_error": "In our tests on 21 metals, its reflectance near 633 nm missed the measured one by 4 percentage points in the median, but by 19 to 28 in copper, TiN and AuAl₂, and in an earlier test by 38 in VN."}, "notes": ["The spectrum is that of independent particles, without local fields or spin–orbit coupling. The free electrons' damping isn't calculated, but taken as 0.1 eV. The transitions between bands are smeared by 0.1 eV, and their lifetimes, which would smooth peaks and dips, are left out.", "A reflectance is a flat surface's at normal incidence, and the colour is that of its mirror reflection in daylight. They and ε are means over polarisations. The film is free-standing and has that mean ε, and the sunlight is AM1.5G. The sphere is far smaller than the wavelength, and a value for a range is a mean over photon energy.", "r²SCAN puts the filled d bands of Au too high, so any transitions from them begin too low, in a true metal by some tenths of an eV.", "The lowest plasmon is taken as the first energy at which ε₁ rises through zero with an ε₂ under 2, or under 5 if that zero is sharp."], "structure": {"cell": {"a": 4.102, "b": 4.134, "c": 7.76}, "sites": [["Mg", "1a", 0, 0, 0], ["Mg", "1c", 0, 0, 0.5], ["Mg", "1f", 0.5, 0.5, 0], ["Pd", "2s", 0.5, 0, 0.24], ["Au", "1h", 0.5, 0.5, 0.5], ["Au", "2r", 0, 0.5, 0.2412]], "relaxed_in": "r²SCAN", "starting_structure": "a calculated one from the Alexandria database"}, "values": {"unscreened_plasma_energy_of_free_electrons_eV": 6.58, "least_unscreened_plasma_energy_over_polarisations_eV": 5.77, "polarisation_of_plasmon_and_onset": "along c", "lowest_plasmon_eV": null, "interband_onset_eV": null, "reflectance_percent": {"450 nm": 54, "550 nm": 63, "633 nm": 66, "650 nm": 68}, "permittivity_at_633_nm": {"ε1": -9.0, "ε2": 12}, "interband_ε2": {"0.5 eV": 76, "0.75 eV": 41, "1 eV": 25, "1.25 eV": 16, "1.5 eV": 12, "2 eV": 12, "3 eV": 8.0, "5 eV": 4.5}, "plasmonic_quality_−ε1/ε2_at_633_nm": 0.75, "colour_CIELAB": {"L*": 83, "a*": -2, "b*": 8, "C*": 8}, "sunlight_absorbed_by_an_opaque_piece_percent": 28, "daylight_through_a_10_nm_film_percent": 33, "width_of_hyperbolic_range_eV": 0.0, "absorption_of_a_small_sphere_in_water_um2_per_um3": {"400 to 700 nm": 25, "700 to 1350 nm": 3.8}, "mean_interband_ε2_from_800_to_2500_nm": 30}, "ground_state": {"method": "r²SCAN", "program": "dft", "energy_above_hull_meV_per_atom": 23, "magnetic_order": "none"}, "notes_on_the_results": {"notes": ["The free electrons' plasma energy is 6.58 eV (6.3 along a, 5.8 along b and 7.5 along c). The plasmon is given for light polarised along c, where the crystal conducts best. That polarisation's ε₁ first rises through zero at 8.16 eV, but with an ε₂ of 2.4 that is too damped to count as a plasmon. With such a loss a zero counts only if its width is under a fifth of its energy, and this one's width is more than that energy. That polarisation has no plasmon up to 24 eV.", "For light polarised along c, the ε₂ of the transitions between bands is already over 1 at 0.3 eV, the lowest energy that is looked at, so no onset is given.", "At 633 nm, by axis, ε is −9.1 + 15i along a, −8.0 + 14i along b and −10 + 6.6i along c. Depending on the polarisation, it reflects 64% along a, 62% along b and 73% along c, a contrast of 12 points by the unrounded values.", "The absorption of a small sphere of it in water has no strong, clear peak between 0.5 and 5 eV, but rises to 102 μm² per μm³ by 5 eV. The sphere's plasmon needs ε₁ near −3.5 and a small ε₂.", "From 7.44 eV to 8 eV, the highest that is looked at, ε₁ is negative for one polarisation and positive for another. But to count as hyperbolic it has to be larger in size than ε₂ in both, and no such range is 0.05 eV wide. Within that stretch it comes nearest at 7.75 eV, where ε is 0.06 + 2.2i along a, 0.12 + 2.7i along b and −0.11 + 2.5i along c."]}, "run_times": {"this_property": ["r²SCAN single point with independent-particle optics (8 atoms, 448 k-points, 224-point k-mesh for the optics, 114 bands, k·p interpolation between the k-points): 2.4 min on 4 vCPUs (Intel Xeon)."]}}